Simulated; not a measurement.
{"property": "formation energy and charge levels of a defect in a 2D semiconductor or insulator", "host": "monolayer MoS₂ (2H)", "formula": "MoS2", "defect": "Cu on a site of Mo beside a vacancy on a site of S", "symbol": "Cu_Mo–v_S", "series": ["Atoms on a site of Mo, beside a vacancy on a site of S, in monolayer MoS₂, with what is put in changing", "Monolayers with Cu on the site of a cation beside a vacancy on the site of an anion, with the host changing"], "method": "Plane-wave PAW DFT in our DFT code, on a free-standing monolayer that repeats only in its plane, with no symmetry and no vibrations. r²SCAN+rVV10 made 90 rough relaxations in a cell of 48 sites at one k-point, from different sites, remade bonds, random moves and net spins, and from the lowest neutral shapes among 120 relaxations in a learned potential. The search had no starts from the learned potential PET-MAD. In 3,051 other cases its starts gave a neutral form over 0.1 eV (4% of a typical gap) below the other first starts' in 1.0%, and such a form of another defect in 2.4%. That test covered only neutral states. r²SCAN+rVV10 relaxed the lowest few at each charge in the main cell of 108 sites at Γ, and HSE06, which has no dispersion here, relaxed the lowest few of those, and each charge's shape at the next. r²SCAN+rVV10 also tried HSE06's lowest. rev-vdW-DF2 relaxed only r²SCAN+rVV10's lowest, or failing that HSE06's. Each of these three functionals has its own lattice, which is held. Forces were brought under 0.025 eV/Å. The charges from −2 to +2 were tried. The screened hybrid is a single point on HSE06's structure. It is r²SCAN with a share of exact exchange that follows the sheet's calculated screening, from 6% at short range to 100% at long range. Spin–orbit coupling is only in the values that name it, which are single points with any moment along the normal. Each listed charge's lowest state in the main cell was tested by our DFT code's search for lower electronic states. A charged cell is corrected to a lone defect by our own form of the dielectric-slab correction (after Komsa and others, Phys. Rev. X 4, 031044), with r²SCAN+rVV10's static polarisabilities and the far atoms' potentials.", "lab_check_and_known_error": "This kind missed its lab check for levels, sites and ionisation energies, and passed it for the type of doping. The levels were measured by tunnelling in Mo and W dichalcogenides on substrates, while these sheets are free, and are themselves uncertain by 0.1 to 0.35 eV. With spin–orbit shifts added, HSE06's one-electron levels missed 21 measured depths by 0.30 eV on average (14% of the gap, against a mark of 10%), mostly by being shallower, and ordered 87% of clearly different pairs rightly. Its charge transition levels missed 12 by 0.29 eV (15%), the screened hybrid's by 0.27 (14%), and both ordered only 55% rightly. HSE06 had the measured type of doping in 24 of 26 cases, and the site, shape or spin in 10 of 14, some of them measured on thicker crystals, and two hosts' ionisation energies missed by 3% on average. Before doubtful measurements were set aside those were 25 of 29, 10 of 15 and, for three hosts, 6%. No formation energy was checked against a measurement. In r²SCAN+rVV10, and mostly in Mo and W dichalcogenides, a cell about twice as large moved formation energies and levels by 0.02 eV on average (under 1% of the mean energy or gap), though a shallow carrier's can move by 0.2. In that functional VASP repeated 49 formation energies to 0.02 eV on average (0.7% of their mean size), and 99 levels to under 0.01 eV (0.3% of the gap). In 59 cases from across this kind, a search with three times the starts found an HSE06 state that was over 0.1 eV lower (4% of a typical gap) at 10 of 195 charges, by up to 0.85 eV, though at none in a Mo or W dichalcogenide.", "definitions": "A defect counts as named while its guests stay near their sites and no other atom leaves its own by most of a bond. Other defects of the same atoms, such as swaps, weren't searched in full. Charge transition levels are thermodynamic, between the lowest shapes and spins found at each charge, and include the weakly screened energy of charging a sheet in vacuum. Of the band gaps, only the screened hybrid's and G₀W₀'s have that energy too, so a level just beyond another method's edge (a negative depth) can be inside a free sheet's gap. The screened hybrid's depths can be a few tenths of an eV too large, as its gap is mostly wider than G₀W₀'s and lacks spin–orbit coupling. A substrate or a dielectric would narrow the gap, and make donors and acceptors shallower. A carrier spreads over the cell if its mean weight on the outer half of the atoms is over 60% of that on all. A charge that is only such a carrier isn't counted, and a method that doesn't hold a charge has no value for its levels. A defect that is positive at mid-gap acts as a donor, and one that is negative as an acceptor, while a neutral one may still be a deep trap. There two charges are given where a level lies within 0.1 eV, and a neutral defect's spread carrier counts as given up. The screening length is 2π times the in-plane polarisability. One-electron levels are Kohn–Sham eigenvalues above that method's valence band, aligned by the far atoms with no charge correction. They're among the ten bands on either side of the last filled one, less those that spread over the cell. Without spin or spin–orbit coupling each holds two electrons. HSE06's solid reservoirs have r²SCAN+rVV10's cells, which are scaled to its own minimum unless they hold layers, chains or molecules. In a limit that is rich in one of the host's elements, the monolayer sets the other's, and no further compound is considered. A method in which the monolayer is unstable against its elements has no such limits. Heights count from the bent sheet, and nearest atoms are in Å from the defect's middle, with z along the normal. Moments are Hirshfeld's. A small v is a vacancy.", "notes": ["In HSE06 the level to the charge +2 lies well inside the valence band, and isn't listed."], "host_values": {"lattice_constants_Å": {"HSE06": [3.15], "r²SCAN+rVV10": [3.172], "rev-vdW-DF2": [3.17]}, "bonds_in_HSE06_Å": {"Mo–S": [2.39]}, "band_gap_eV": {"HSE06": 2.22, "screened hybrid": 2.75, "r²SCAN+rVV10": 1.77, "rev-vdW-DF2": 1.73, "r²SCAN+rVV10 with spin–orbit coupling": 1.73, "G₀W₀ from r²SCAN, on HSE06's structure": 2.49}, "valence_band_from_the_vacuum_eV": {"HSE06": -6.38, "screened hybrid": -6.66, "r²SCAN+rVV10": -6.16, "rev-vdW-DF2": -6.16, "r²SCAN+rVV10 with spin–orbit coupling": -6.12}, "static_screening_length_in_r²SCAN+rVV10_Å": 42.2, "formation_energy_eV_per_formula_unit": {"HSE06": -2.92, "r²SCAN+rVV10": -2.78, "rev-vdW-DF2": -2.68}}, "formation_energy_when_neutral_eV": {"from fcc Cu, bcc Mo and α-S": {"HSE06": 7.34, "r²SCAN+rVV10": 7.03, "rev-vdW-DF2": 7.02}, "on the two limits": "They are lower bounds, since a guest's own compounds with the host's elements may form first, which can raise them by several eV.", "Mo-rich, with Cu from fcc Cu": {"HSE06": 5.88, "r²SCAN+rVV10": 5.64, "rev-vdW-DF2": 5.69}, "S-rich, with Cu from fcc Cu": {"HSE06": 4.42, "r²SCAN+rVV10": 4.25, "rev-vdW-DF2": 4.35}}, "energy_to_part_it_into_its_two_neutral_defects_eV": {"HSE06": 2.04, "r²SCAN+rVV10": 1.95, "rev-vdW-DF2": 1.92}, "charge_with_the_Fermi_level_at_mid_gap": {"HSE06": "0", "screened hybrid": "0", "r²SCAN+rVV10": "0", "rev-vdW-DF2": "0"}, "charges_stable_within_the_gap": {"HSE06": [1, 0, -1], "screened hybrid": [1, 0, -1]}, "charge_transition_levels": [{"transition": "(+1/0)", "from_the_vacuum_eV": {"HSE06": -6.02, "screened hybrid": -6.01, "r²SCAN+rVV10": -5.98, "rev-vdW-DF2": -5.94, "r²SCAN+rVV10 with spin–orbit coupling": -5.97}, "above_the_valence_band_eV": {"HSE06": 0.35, "screened hybrid": 0.65, "r²SCAN+rVV10": 0.18, "rev-vdW-DF2": 0.22, "r²SCAN+rVV10 with spin–orbit coupling": 0.15}, "below_the_conduction_band_eV": {"HSE06": 1.87, "screened hybrid": 2.1, "r²SCAN+rVV10": 1.59, "rev-vdW-DF2": 1.51, "r²SCAN+rVV10 with spin–orbit coupling": 1.58}}, {"transition": "(0/-1)", "from_the_vacuum_eV": {"HSE06": -5.02, "screened hybrid": -4.99, "r²SCAN+rVV10": -5.02, "rev-vdW-DF2": -5.07, "r²SCAN+rVV10 with spin–orbit coupling": -5.02}, "above_the_valence_band_eV": {"HSE06": 1.36, "screened hybrid": 1.67, "r²SCAN+rVV10": 1.14, "rev-vdW-DF2": 1.09, "r²SCAN+rVV10 with spin–orbit coupling": 1.1}, "below_the_conduction_band_eV": {"HSE06": 0.87, "screened hybrid": 1.09, "r²SCAN+rVV10": 0.63, "rev-vdW-DF2": 0.64, "r²SCAN+rVV10 with spin–orbit coupling": 0.62}}, {"transition": "(-1/-2)", "from_the_vacuum_eV": {"HSE06": -3.87, "screened hybrid": -3.83, "r²SCAN+rVV10": -3.88, "rev-vdW-DF2": -3.95, "r²SCAN+rVV10 with spin–orbit coupling": -3.88}, "above_the_valence_band_eV": {"HSE06": 2.5, "screened hybrid": 2.83, "r²SCAN+rVV10": 2.28, "rev-vdW-DF2": 2.21, "r²SCAN+rVV10 with spin–orbit coupling": 2.25}, "below_the_conduction_band_eV": {"HSE06": -0.28, "screened hybrid": -0.07, "r²SCAN+rVV10": -0.51, "rev-vdW-DF2": -0.49, "r²SCAN+rVV10 with spin–orbit coupling": -0.52}}], "agreement_of_the_methods": "HSE06, r²SCAN+rVV10 and rev-vdW-DF2 agree on the sign of the formation energy from the elements, and span 0.32 eV, or 4% of the largest. HSE06, screened hybrid, r²SCAN+rVV10 and rev-vdW-DF2 agree on its charge at mid-gap. From the vacuum, the 4 functionals' (+1/0) levels span 0.08 eV, or 4% of HSE06's gap. From the vacuum, the 4 functionals' (0/-1) levels span 0.08 eV, or 4% of HSE06's gap. From the vacuum, the 4 functionals' (-1/-2) levels span 0.12 eV, or 5% of HSE06's gap.", "states": [{"charge": 1, "method": "HSE06", "net_spin_μB": 2, "structure": "One Cu lies 0.12 Å along the normal and 0.40 Å sideways from a site of Mo, with 5 S at 2.33 (×4) and 2.34 Å and 4 Mo at 2.85, 2.87, 3.21 and 3.29 Å. A site of S is empty, and around it Mo–Mo is 3.20 Å, against 3.15 Å in the perfect sheet. The two sites are 2.39 Å apart.", "largest_moments_μB": ["Mo 0.51", "Cu 0.36", "S 0.21", "S 0.20", "S 0.19", "Mo 0.18", "S 0.18"], "Bader_charges_e": ["Cu +0.58"], "one_electron_levels_in_the_gap_eV": {"HSE06": ["0.21: up, filled, 66% on Mo, 32% on S", "0.99: up, empty, 55% on Mo, 37% on S, 8% on Cu", "1.46: up, empty, 63% on Mo, 34% on S", "1.94: up, empty, 74% on Mo, 25% on S", "0.19: down, filled, 66% on Mo, 33% on S", "1.03: down, empty, 61% on Mo, 35% on S, 5% on Cu", "1.16: down, empty, 53% on Mo, 39% on S, 8% on Cu", "1.45: down, empty, 65% on S, 27% on Cu, 7% on Mo", "1.63: down, empty, 64% on Mo, 32% on S", "1.97: down, empty, 73% on Mo, 27% on S"], "r²SCAN+rVV10 with spin–orbit coupling": ["0.02 (×2): filled", "0.16 (×2): filled", "0.55: empty", "0.58: empty", "0.70: empty", "0.82: empty", "1.01: empty", "1.10: empty", "1.32: empty", "1.38: empty"]}, "charge_correction_eV": 0.75, "nearest_atoms": ["Cu -0.02 -1.11 -0.17", "S 0.02 0.93 -1.30", "S 1.61 -1.56 1.42", "S -1.70 -1.71 -1.65", "S -1.62 -1.60 1.45", "S 1.70 -1.67 -1.64", "Mo -1.56 2.08 -0.10", "Mo 1.64 2.06 -0.09", "Mo -1.63 -3.46 -0.06", "Mo 1.66 -3.43 -0.06", "S -3.07 1.11 1.48", "S -1.52 3.80 1.53", "S 1.58 3.80 1.52", "S 3.14 1.13 1.50", "Mo -3.21 -0.72 -0.08", "Mo 3.24 -0.67 -0.08", "S 0.02 -4.34 -1.58", "S 0.02 -4.29 1.49"], "next_states_found": [{"higher_by_eV": {"HSE06": 0.05}, "net_spin_μB": 0, "structure": "One Cu lies 0.13 Å along the normal and 0.42 Å sideways from a site of Mo, with 5 S at 2.32 (×3) and 2.34 (×2) Å and 4 Mo at 2.84, 2.87, 3.21 and 3.31 Å. A site of S is empty, and around it Mo–Mo is 3.21 Å, against 3.15 Å in the perfect sheet. The two sites are 2.39 Å apart. Its moments are opposed (a broken-symmetry state), so this isn't a true gap between multiplets."}, {"higher_by_eV": {"HSE06": 0.06}, "net_spin_μB": 4, "structure": "One Cu lies 0.11 Å along the normal and 0.35 Å sideways from a site of Mo, with 5 S at 2.33 (×4) and 2.41 Å and 4 Mo at 2.91 (×2) and 3.21 (×2) Å. A site of S is empty, and around it Mo–Mo is 3.18 Å, against 3.15 Å in the perfect sheet. The two sites are 2.39 Å apart."}]}, {"charge": 0, "method": "HSE06", "net_spin_μB": 3, "structure": "One Cu lies 0.10 Å along the normal and 0.38 Å sideways from a site of Mo, with 5 S at 2.31 (×2), 2.33 (×2) and 2.39 Å and 4 Mo at 2.88 (×2) and 3.21 (×2) Å. A site of S is empty, and around it Mo–Mo is 3.13 Å, against 3.15 Å in the perfect sheet. The two sites are 2.39 Å apart.", "largest_moments_μB": ["Cu 0.47", "Mo 0.32", "Mo 0.30", "Mo 0.30", "Mo 0.26", "S 0.24", "S 0.24"], "Bader_charges_e": ["Cu +0.60"], "one_electron_levels_in_the_gap_eV": {"HSE06": ["0.02: up, filled, 76% on S, 15% on Cu, 9% on Mo", "0.06: up, filled, 66% on Mo, 33% on S", "0.30: up, filled, 64% on Mo, 34% on S", "0.42: up, filled, 55% on Mo, 37% on S, 7% on Cu", "1.61: up, empty, 63% on Mo, 34% on S", "1.97: up, empty, 76% on Mo, 23% on S", "0.35: down, filled, 67% on Mo, 31% on S", "1.28: down, empty, 62% on Mo, 35% on S", "1.48: down, empty, 52% on Mo, 40% on S, 8% on Cu", "1.78: down, empty, 65% on Mo, 30% on S, 5% on Cu", "1.87: down, empty, 62% on S, 30% on Cu, 8% on Mo", "2.13: down, empty, 72% on Mo, 26% on S"], "r²SCAN+rVV10 with spin–orbit coupling": ["0.08: filled", "0.23: filled", "0.27: filled", "0.33: filled", "0.46: filled", "0.82: empty", "1.05: empty", "1.11: empty", "1.18: empty", "1.23: empty", "1.44: empty", "1.54: empty"]}, "nearest_atoms": ["Cu 0.00 -1.10 -0.15", "S 0.00 0.97 -1.35", "S 1.59 -1.59 1.44", "S -1.59 -1.59 1.45", "S -1.67 -1.71 -1.66", "S 1.67 -1.70 -1.65", "Mo -1.56 2.10 -0.12", "Mo 1.57 2.09 -0.12", "Mo -1.61 -3.49 -0.05", "Mo 1.62 -3.49 -0.05", "S -3.06 1.11 1.47", "S 3.07 1.11 1.47", "S -1.53 3.81 1.51", "S 1.54 3.81 1.51", "Mo 3.19 -0.72 -0.08", "Mo -3.19 -0.73 -0.08", "S 0.00 -4.38 -1.57", "S 0.00 -4.33 1.50"], "next_states_found": [{"higher_by_eV": {"HSE06": 0.05}, "net_spin_μB": 1, "structure": "One Cu lies 0.12 Å along the normal and 0.47 Å sideways from a site of Mo, with 5 S at 2.30 (×2) and 2.32 (×3) Å and 4 Mo at 2.81 (×2) and 3.29 (×2) Å. A site of S is empty, and around it Mo–Mo is 3.26 Å, against 3.15 Å in the perfect sheet. The two sites are 2.38 Å apart."}, {"higher_by_eV": {"HSE06": 0.08}, "net_spin_μB": 1, "structure": "One Cu lies 0.10 Å along the normal and 0.40 Å sideways from a site of Mo, with 5 S at 2.30 (×2), 2.33 (×2) and 2.41 Å and 4 Mo at 2.86, 2.88, 3.18 and 3.28 Å. A site of S is empty, and around it Mo–Mo is 3.16 Å, against 3.15 Å in the perfect sheet. The two sites are 2.39 Å apart. Its moments are opposed (a broken-symmetry state), so this isn't a true gap between multiplets."}]}, {"charge": -1, "method": "HSE06", "net_spin_μB": 2, "structure": "One Cu lies 0.11 Å along the normal and 0.48 Å sideways from a site of Mo, with 5 S at 2.29 (×2), 2.32 (×2) and 2.39 Å and 4 Mo at 2.81 (×2) and 3.26 (×2) Å. A site of S is empty, and around it Mo–Mo is 3.20 Å, against 3.15 Å in the perfect sheet. The two sites are 2.39 Å apart.", "largest_moments_μB": ["Cu 0.48", "Mo 0.29", "Mo 0.29", "S 0.20", "S 0.20", "S 0.18", "S 0.18"], "Bader_charges_e": ["Cu +0.62"], "one_electron_levels_in_the_gap_eV": {"HSE06": ["0.31 (×2): up, filled, 54% on S, 37% on Mo, 8% on Cu", "0.61: up, filled, 63% on Mo, 35% on S", "0.69: up, filled, 53% on Mo, 39% on S, 8% on Cu", "1.87: up, empty, 63% on Mo, 34% on S", "2.17: up, empty, 78% on Mo, 21% on S", "0.30: down, filled, 66% on Mo, 32% on S", "0.73: down, filled, 62% on Mo, 35% on S", "1.72: down, empty, 52% on Mo, 39% on S, 9% on Cu", "1.89: down, empty, 65% on Mo, 32% on S", "2.11: down, empty, 51% on S, 25% on Mo, 24% on Cu", "2.21: down, empty, 59% on Mo, 32% on S, 8% on Cu"], "r²SCAN+rVV10 with spin–orbit coupling": ["0.33 (×2): filled", "0.50: filled", "0.62: filled", "0.69 (×2): filled", "1.23: empty", "1.37 (×2): empty", "1.40: empty", "1.63 (×2): empty"]}, "charge_correction_eV": 0.76, "nearest_atoms": ["Cu 0.00 -1.15 -0.15", "S 0.00 0.97 -1.27", "S 1.60 -1.53 1.43", "S -1.60 -1.53 1.44", "S 1.69 -1.65 -1.65", "S -1.69 -1.65 -1.65", "Mo -1.60 2.10 -0.10", "Mo 1.60 2.09 -0.10", "Mo 1.65 -3.43 -0.05", "Mo -1.65 -3.43 -0.05", "S 1.55 3.83 1.51", "S -1.55 3.83 1.51", "S -3.11 1.15 1.49", "S 3.11 1.15 1.49", "Mo 3.22 -0.64 -0.09", "Mo -3.22 -0.64 -0.08", "S 0.00 -4.31 -1.56", "S 0.00 -4.26 1.49"], "next_states_found": [{"higher_by_eV": {"HSE06": 0.19}, "net_spin_μB": 2, "structure": "One Cu lies 0.23 Å along the normal and 0.33 Å sideways from a site of Mo, with 4 S at 2.23 (×2), 2.35 and 2.45 Å and 4 Mo at 2.89, 2.95, 3.18 and 3.26 Å. From it, that site's other neighbours are 1 S at 3.05 Å. A site of S is empty, and around it Mo–Mo is 3.12 Å, against 3.15 Å in the perfect sheet. The two sites are 2.39 Å apart."}, {"higher_by_eV": {"HSE06": 0.22}, "net_spin_μB": 0, "structure": "One Cu lies 0.23 Å along the normal and 0.35 Å sideways from a site of Mo, with 4 S at 2.22 (×2), 2.34 and 2.50 Å and 4 Mo at 2.88, 2.94, 3.18 and 3.25 Å. From it, that site's other neighbours are 1 S at 3.05 Å. A site of S is empty, and around it Mo–Mo is 3.13 Å, against 3.15 Å in the perfect sheet. The two sites are 2.39 Å apart. Its moments are opposed (a broken-symmetry state), so this isn't a true gap between multiplets."}]}, {"charge": -2, "method": "HSE06", "net_spin_μB": 1, "structure": "One Cu lies 0.08 Å along the normal and 0.51 Å sideways from a site of Mo, with 5 S at 2.27 (×2), 2.30 (×2) and 2.53 Å and 4 Mo at 2.80 (×2) and 3.25 (×2) Å. A site of S is empty, and around it Mo–Mo is 3.14 Å, against 3.15 Å in the perfect sheet. The two sites are 2.39 Å apart.", "largest_moments_μB": ["Cu 0.42", "Mo 0.21", "Mo -0.19", "Mo -0.19", "S 0.16", "S 0.14", "Mo 0.14"], "Bader_charges_e": ["Cu +0.64"], "one_electron_levels_in_the_gap_eV": {"HSE06": ["0.41: up, filled, 67% on Mo, 31% on S", "0.64: up, filled, 77% on S, 16% on Cu, 7% on Mo", "0.85: up, filled, 62% on Mo, 36% on S", "1.02: up, filled, 54% on Mo, 37% on S, 9% on Cu", "1.98: up, empty, 65% on Mo, 33% on S", "0.38: down, filled, 67% on Mo, 32% on S", "0.90: down, filled, 61% on Mo, 36% on S", "1.14: down, filled, 52% on Mo, 38% on S, 10% on Cu", "1.99: down, empty, 65% on Mo, 32% on S"], "r²SCAN+rVV10 with spin–orbit coupling": ["0.00: filled", "0.44 (×2): filled", "0.80: filled", "0.86: filled", "0.90: filled", "1.01: filled", "1.12: filled", "1.49 (×2): empty", "1.67: empty"]}, "charge_correction_eV": 3.04, "nearest_atoms": ["Cu 0.00 -1.16 -0.13", "S 0.01 1.06 -1.35", "S 1.59 -1.52 1.44", "S -1.59 -1.53 1.45", "S -1.67 -1.64 -1.65", "S 1.67 -1.64 -1.65", "Mo -1.56 2.16 -0.14", "Mo 1.57 2.16 -0.14", "Mo -1.61 -3.45 -0.04", "Mo 1.61 -3.45 -0.04", "S -3.05 1.17 1.46", "S 3.07 1.17 1.46", "S -1.53 3.87 1.50", "S 1.54 3.87 1.50", "Mo 3.21 -0.65 -0.09", "Mo -3.20 -0.66 -0.09", "S 0.00 -4.33 -1.56", "S 0.00 -4.29 1.51"], "next_states_found": [{"higher_by_eV": {"HSE06": 0.09}, "net_spin_μB": 1, "structure": "One Cu lies 0.21 Å along the normal and 0.34 Å sideways from a site of Mo, with 4 S at 2.21, 2.24, 2.39 and 2.45 Å and 4 Mo at 2.90, 2.94, 3.15 and 3.25 Å. From it, that site's other neighbours are 1 S at 3.04 Å. A site of S is empty, and around it Mo–Mo is 3.15 Å, against 3.15 Å in the perfect sheet. The two sites are 2.39 Å apart."}, {"higher_by_eV": {"HSE06": 0.3}, "net_spin_μB": 3, "structure": "One Cu lies 0.21 Å along the normal and 0.34 Å sideways from a site of Mo, with 4 S at 2.26, 2.28, 2.34 and 2.41 Å and 4 Mo at 2.90, 2.96 and 3.21 (×2) Å. From it, that site's other neighbours are 1 S at 3.05 Å. A site of S is empty, and around it Mo–Mo is 3.18 Å, against 3.15 Å in the perfect sheet. The two sites are 2.39 Å apart."}]}], "lowest_neutral_shapes_of_the_search": [{"method": "r²SCAN+rVV10, roughly, in the small cell", "above_the_lowest_eV": 0.0, "net_spin_μB": 1, "structure": "One Cu lies 0.14 Å along the normal and 0.52 Å sideways from a site of Mo, with 5 S at 2.30 (×3) and 2.32 (×2) Å and 4 Mo at 2.78, 2.80, 3.29 and 3.31 Å. A site of S is empty, and around it Mo–Mo is 3.28 Å, against 3.17 Å in the perfect sheet. The two sites are 2.41 Å apart."}, {"method": "r²SCAN+rVV10, roughly, in the small cell", "above_the_lowest_eV": 0.11, "net_spin_μB": 1, "structure": "One Cu lies 0.21 Å along the normal and 0.36 Å sideways from a site of Mo, with 4 S at 2.22 (×2), 2.31 and 2.33 Å and 5 Mo at 2.87, 3.03, 3.06, 3.35 and 3.42 Å. From it, that site's other neighbours are 1 S at 3.07 Å. A site of S is empty, and around it Mo–Mo is 3.18 Å, against 3.17 Å in the perfect sheet. The two sites are 2.41 Å apart."}, {"method": "r²SCAN+rVV10, roughly, in the small cell", "above_the_lowest_eV": 0.87, "net_spin_μB": 1, "structure": "One S lies 1.40 Å from the sheet's middle plane, in a hollow, with 1 Cu at 2.31 Å and 2 Mo at 2.52 Å. One Cu lies 0.21 Å along the normal and 0.34 Å sideways from a site of Mo, with 5 S at 2.24, 2.30 (×2) and 2.32 (×2) Å and 4 Mo at 2.95 (×2), 3.22 and 3.24 Å. A site of S is empty, and around it Mo–Mo is 3.30 Å, against 3.17 Å in the perfect sheet. A site of S is empty, and around it Mo–Mo is 3.30 Å, against 3.17 Å in the perfect sheet."}, {"method": "r²SCAN+rVV10, roughly, in the small cell", "above_the_lowest_eV": 1.18, "net_spin_μB": 1, "structure": "One Cu lies 0.18 Å along the normal and 0.74 Å sideways from a site of Mo, with 4 S at 2.18, 2.23 (×2) and 2.35 Å and 4 Mo at 2.66 (×2), 3.30 and 3.35 Å. From it, that site's other neighbours are 1 S at 3.00 Å. A site of S is empty, and around it Mo–Mo is 3.25 Å, against 3.17 Å in the perfect sheet. The two sites are 2.41 Å apart. Of the host's atoms, these have drawn together: S–S from 3.11 to 2.08 Å."}], "run_times": ["r²SCAN+rVV10 single point in our DFT code (48 atoms): 16 s on 4 vCPUs (AMD EPYC).", "r²SCAN+rVV10 rough relaxations of the search, up to eight in turn, in our DFT code, 22 runs (47 atoms): 63 to 1,670 s each on 4 vCPUs (AMD EPYC 9755, AMD EPYC 9845).", "relaxations with a learned potential, and not DFT (47 atoms): 7 s on one shared H100.", "r²SCAN+rVV10 single point in our DFT code, 7 runs (107 to 108 atoms): 25 to 154 s each on 16 vCPUs (AMD EPYC, AMD EPYC 9755, Intel Xeon 6975P-C).", "r²SCAN+rVV10 relaxation in our DFT code, 17 runs (107 atoms): 64 to 472 s each on 16 vCPUs (AMD EPYC 9755, Intel Xeon 6975P-C).", "HSE06 single point in our DFT code (108 atoms): 13 s on one H200.", "HSE06 relaxation in our DFT code, 23 runs (107 atoms): 12 to 46 s each on one H100.", "HSE06 search for a lower electronic state in our DFT code, 6 runs (107 atoms): 30 to 88 s each on one H100.", "r²SCAN+rVV10 search for a lower electronic state in our DFT code, 8 runs (107 atoms): 314 to 1,346 s each on 16 vCPUs (AMD EPYC 9755).", "screened hybrid single point in our DFT code (108 atoms): 22 s on one H200.", "screened hybrid single point with a search for a lower electronic state in our DFT code, 5 runs (107 atoms): 75 to 132 s each on one H100.", "rev-vdW-DF2 single point in our DFT code (108 atoms): 21 s on 16 vCPUs (AMD EPYC).", "rev-vdW-DF2 relaxation with a search for a lower electronic state in our DFT code, 5 runs (107 atoms): 213 to 404 s each on 16 vCPUs (AMD EPYC 9755).", "r²SCAN+rVV10 spin–orbit single point in our DFT code (108 atoms): 10 s on one H200.", "r²SCAN+rVV10 spin–orbit single point with a search for a lower electronic state in our DFT code, 5 runs (107 atoms): 29 to 52 s each on one H100."]}